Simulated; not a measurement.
{"formula": "ZrMn5Al7", "space_group": "Cm", "property": "relaxed structure and formation energy", "method": {"name": "r²SCAN", "program": "dft", "known_error": "On magnetic metals in our tests, it missed measured formation enthalpies by 0.08 eV per atom and volumes by 2% on average. Its competing phases and elements may have used any of our builds. Put on one zero, their energies agreed within 0.13 meV per atom in nine of ten, but about one magnetic run in fifty ended in another state."}, "notes": ["A learned potential took the relaxation's first steps, and DFT finished it. No distortion of lower symmetry was looked for, except any that an order of spins or orbitals brings, so the crystal may be unstable against one.", "The hull is built from a list of measured and predicted phases of these elements, in the same method. Most of those were relaxed by a learned potential and then loosely by DFT, which in a few left the potential's cell as it was.", "In our tests the cohesive energies of 22 transition metals missed by 0.4 eV per atom on average, and a compound carries its elements' errors in proportion.", "The states at the Fermi level are averaged over about 0.1 eV.", "A label such as Mn1 counts that element's sites, in the structure's order.", "The formation energy is relative to ω-Zr (lower in r²SCAN than its usual form), antiferromagnetic δ-Mn (lower in r²SCAN than its usual form) and fcc Al.", "Our list of phases has no other structure of this formula, so none was compared.", "A non-collinear magnetic order, of which none was calculated, may be lower.", "r²SCAN can give a metal moments that are too large, or that the real one lacks, and can choose the wrong order.", "r²SCAN's large moments on Mn made several metals' volumes over 5% too large in our tests."], "values": {"formation_energy_eV_per_atom": -0.303, "energy_above_hull_meV_per_atom": 87, "cohesive_energy_eV_per_atom": 3.92, "band_gap_eV": 0.0, "states_at_fermi_level_per_eV_per_atom": 0.56, "unenhanced_sommerfeld_coefficient_mJ_per_K2_per_mol_of_atoms": 1.33, "density_g_per_cm3": 4.75, "volume_Å3_per_atom": 14.92, "magnetic_order": "antiferromagnetic", "kind_of_order_is_decided_in_this_method": true, "net_moment_μB_per_formula_unit": 0.0, "dimensions_of_bonding": 3, "is_polar": true, "nearest_neighbours_Å": {"Mn–Mn": 2.47, "Mn–Al": 2.5, "Zr–Al": 2.88}, "neighbours": {"Zr": "10 Al at 2.88 to 3.28 Å and 10 Mn at 3.21 to 3.38 Å", "Mn1": "4 Mn (2 at 2.47 and 2 at 2.59 Å), 6 Al at 2.65 to 2.81 Å and 2 Zr at 3.21 and 3.23 Å [distorted icosahedron]", "Mn2": "3 Mn (1 at 2.47, 1 at 2.56 and 1 at 2.57 Å), 7 Al at 2.54 to 2.70 Å and 2 Zr at 3.29 and 3.38 Å [icosahedron]", "Mn3": "7 Al at 2.50 to 2.67 Å, 3 Mn (1 at 2.56, 1 at 2.57 and 1 at 2.59 Å) and 2 Zr at 3.31 and 3.35 Å [icosahedron]", "Al1": "6 Mn at 2.58 to 2.81 Å, 5 Al (1 at 2.80, 2 at 2.91 and 2 at 3.09 Å) and 1 Zr at 2.88 Å", "Al2": "4 Mn (2 at 2.63 and 2 at 2.65 Å), 9 Al at 2.76 to 3.23 Å and 1 Zr at 3.04 Å", "Al3": "4 Mn (2 at 2.50 and 2 at 2.55 Å), 6 Al (2 at 2.67, 1 at 2.76 and 3 at 2.78 Å) and 2 Zr at 3.24 and 3.28 Å [distorted icosahedron]", "Al4": "5 Mn at 2.63 to 2.72 Å, 7 Al at 2.74 to 3.23 Å and 1 Zr at 2.97 Å", "Al5": "5 Mn at 2.54 to 2.69 Å, 5 Al at 2.67 to 2.91 Å and 2 Zr at 3.08 and 3.20 Å"}, "lowest_mixture_of_other_formulas": [{"formula": "MnAl", "space_group": "P4/mmm", "share_of_atoms": 0.769, "formation_energy_eV_per_atom": -0.324, "structure_is_from": "the Materials Project"}, {"formula": "ZrAl2", "space_group": "P6_3/mmc", "share_of_atoms": 0.231, "formation_energy_eV_per_atom": -0.607, "structure_is_from": "the Materials Project"}], "energy_above_that_mixture_meV_per_atom": 87}, "structure": {"cell": {"a": 10.091, "b": 8.669, "c": 5.135, "beta": 120.29}, "sites": [["Zr", "2a", 0, 0, 0], ["Mn", "2a", 0.2227, 0, 0.7179], ["Mn", "4b", 0.242, 0.2475, 0.5007], ["Mn", "4b", 0.2453, 0.254, 0.0032], ["Al", "2a", 0.33, 0, 0.3072], ["Al", "2a", 0.6508, 0, 0.6579], ["Al", "2a", 0.7694, 0, 0.277], ["Al", "4b", 0.4921, 0.158, 0.0032], ["Al", "4b", 0.4951, 0.2915, 0.5096]], "relaxed_in": "r²SCAN", "before_relaxation": {"source": "a calculated one from the Alexandria database", "space_group": "Imm2", "cell": {"a": 5.023, "b": 8.595, "c": 8.601}, "sites": [["Zr", "2a", 0, 0, 0], ["Mn", "2b", 0, 0.5, 0.2729], ["Mn", "8e", 0.2417, 0.2498, 0.7578], ["Al", "2a", 0, 0, 0.3403], ["Al", "2a", 0, 0, 0.6691], ["Al", "2b", 0, 0.5, 0.7321], ["Al", "4d", 0, 0.2973, 0.5003], ["Al", "4d", 0, 0.3384, 0.0154]]}}, "notes_on_the_results": {"notes": ["The crystal's relaxation began in space group Imm2 with 13 atoms in the primitive cell, and didn't keep that symmetry."]}, "run_times": {"relaxation_and_ground_state": ["The learned potential PET-OMat, first guess at the structure, which DFT may not use (13 atoms): 13 s on 4 vCPUs (Intel Xeon).", "r²SCAN single point, 5 runs (13 atoms, spin-polarised): from 23 s (48 k-points) to 93 s (192 k-points, light settings) on 4 vCPUs (AMD EPYC), summing to 4.5 min.", "r²SCAN relaxation, 6 runs (spin-polarised): from 22 s (13 atoms, 180 k-points, 6 steps) to 58 s (26 atoms, 120 k-points, 6 steps) on 16 vCPUs (AMD EPYC), summing to 4.1 min.", "r²SCAN single point, 6 runs (13 atoms, light settings): from 8 s (160 k-points) to 35 s (192 k-points, spin-polarised) on 4 vCPUs (AMD EPYC), summing to 2.7 min.", "r²SCAN single point, 26 runs (spin-polarised): from 9 s (13 atoms, 160 k-points, light settings) to 93 s (26 atoms, 288 k-points) on 16 vCPUs (AMD EPYC), summing to 10 min.", "r²SCAN single point with band energies (26 atoms, 288 k-points, bands at 191 k-points, spin-polarised): 2.3 min on 16 vCPUs (AMD EPYC).", "Together these used 4.9 vCPU-hours."]}}